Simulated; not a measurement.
{"formula": "CaIrInGa", "space_group": "C2/m", "property": "Mössbauer parameters", "of": {"nucleus": "193Ir"}, "method": {"name": "r²SCAN", "program": "dft", "known_error": "These runs use's own PAW data, which differ from the ground state's."}, "notes": ["Spin–orbit coupling is left out, which can move the gradients at and beside Ir and In. In our tests it moved some heavy elements' by next to nothing, and Bi's in Bi₂Se₃ by over half."], "values": {"sites": {"Ir": {"isomer_shift_mm_per_s": 0.62, "quadrupole_splitting_mm_per_s": -1.55, "Vzz_1e21_V_per_m2": -9.2, "asymmetry": 0.76, "Vzz_axis": "at 57° to its shortest bond (to Ga)"}}}, "structure": {"cell": {"a": 10.563, "b": 4.113, "c": 7.696, "beta": 90.84}, "sites": [["Ca", "4i", 0.0631, 0, 0.2743], ["Ir", "4i", 0.2166, 0, 0.7299], ["In", "4i", 0.3545, 0, 0.0467], ["Ga", "4i", 0.3379, 0, 0.444]], "relaxed_in": "r²SCAN", "starting_structure": "a calculated one from the Open Quantum Materials Database"}, "ground_state": {"method": "r²SCAN", "program": "dft", "energy_above_hull_meV_per_atom": 21, "magnetic_order": "none"}, "notes_on_the_results": {"notes": ["The parameters are for atoms at rest. Velocities are for the γ ray of 73 keV. The splitting has the sign of eQVzz, for the ground level's tabulated quadrupole moment Q of +751 mb (Stone, IAEA, INDC(NDS)-0833, 2021).", "By Löwdin's projections in the DFT code, Ir's d orbitals hold 8.24 electrons, and dxy + dx²−y² − (dxz + dyz)/2 − dz² is +0.08, with z along the axis of Vzz. These counts move charge from anions to cations, so they compare only between sites with like neighbours, and to about 0.03 electron. A positive imbalance makes Vzz more positive, but uneven p orbitals, which aren't counted, often outweigh it.", "The isomer shift is against Ir metal, from the density at the nucleus by a straight line that is fitted to the measured shifts of 7 sites. So few sites make the known error itself unsure, and five of them are complex ions, which we calculated in salts of our own choice."]}, "run_times": {"this_property": ["r²SCAN single point with electric field gradients (8 atoms, 2,400 k-points): 68 s on 16 vCPUs (Intel Xeon).", "r²SCAN single point with electric field gradients on a coarser k-mesh as a check (8 atoms, 1,152 k-points): 2.3 min on 4 vCPUs (Intel Xeon).", "r²SCAN single point (8 atoms, 540 k-points): 14 s on 16 vCPUs (AMD EPYC).", "Together these used 31 vCPU-minutes."]}}